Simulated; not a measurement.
{"formula": "Mg3ZnO4", "space_group": "Cm", "property": "point defect", "of": {"defect": "Al on Mg's site", "site": ["Mg", "2a", 0.2488, 0, 0.915]}, "method": {"name": "HSE06 supercell at one k-point, with the atoms held where r²SCAN left them after a search in PBEsol, and corrected for its size", "program": "VASP 6.6.1, with our DFT code for the band gap and the permittivities, and pydefect 0.10.1 for the correction", "known_error": "Twenty donors' levels were 0.13 eV from measured ones on average, but the eight deeper than 0.1 eV were 0.3 off and the worst 1.2."}, "notes": ["A DX centre isn't ruled out, since the search has missed that deep state of charge −1 in other such donors. Only the nearest neighbours are listed, so longer bonds may be left out.", "The remaining notes are on the crystal's structure and ground state.", "The gap in r²SCAN is typically 20 to 30% too narrow, by our tests."], "caution": "Some of these results are doubtful; see the notes after them.", "structure": {"cell": {"a": 11.656, "b": 3.274, "c": 5.655, "beta": 119}, "sites": [["Mg", "2a", 0, 0, 0], ["Mg", "2a", 0.2488, 0, 0.915], ["Mg", "2a", 0.498, 0, 0.5028], ["Zn", "2a", 0.7461, 0, 0.4172], ["O", "2a", 0.0554, 0, 0.723], ["O", "2a", 0.3032, 0, 0.3046], ["O", "2a", 0.5503, 0, 0.2197], ["O", "2a", 0.8053, 0, 0.8086]], "relaxed_in": "r²SCAN", "starting_structure": "an ordered model of a disordered alloy, made by putting other elements into a structure from the Materials Project or the Crystallography Open Database and relaxing it with the learned potential PET-OMat"}, "values": {"host_band_gap_eV": 4.32, "stable_charges": [1, 0], "transition_levels": [{"charges": "+1/0", "above_valence_band_eV": 4.21, "below_conduction_band_eV": 0.11, "kind": "shallow donor"}]}, "ground_state": {"method": "r²SCAN", "program": "our DFT code", "energy_above_hull_meV_per_atom": 82, "magnetic_order": "none"}, "notes_on_the_results": {"notes": ["Charges from +1 to −1 were calculated, in a supercell of 72 atoms whose images lie 9.8 Å apart. There, at one mean-value k-point, away from Γ, VASP relaxed ten defect structures with PBEsol, and then, with r²SCAN, the best at each charge that the defect held. A relaxation stops, often at its first step in the second functional, once it is predicted to gain under 4 meV more in the first or 8 meV in the second, and that gain is counted. One that runs out of steps may have up to 50 meV left. The size correction (after Kumagai and Oba) uses a static permittivity of 5.9 to 7.2 by axis. Of three sites it is on the one that is lowest at a charge of +1, by 0.01 and 0.04 eV in PBEsol. Its other charges were started only there, and on another site its levels may differ.", "VASP then ran HSE06 on two of the defect's structures and on the perfect cell, with the atoms held. Those are the states that were stable in r²SCAN or might become so, and the hybrid hasn't tested any other charge. The valence-band top is the perfect cell's highest level, moved by r²SCAN's step from its k-point to the true top, and the gap of 4.3 eV is HSE06's by our DFT code.", "As the Fermi level rises through the gap, the defect's charge goes from +1 to 0. (+1/0) is shallow: no deeper state of its electron was found, and a hydrogen-like model with a calculated band mass of 0.33 free-electron masses binds it by roughly 0.11 eV. No negative state was found to be stable in the gap.", "Counting from the valence-band top, the study from r²SCAN's energies, in the same gap, has (+1/0) shallow, about 0.11 eV from the conduction-band bottom by a hydrogen-like model.", "At a charge of +1, it has 4 O at 1.80 Å, where Mg had 4 O at 1.97 Å.", "In HSE06 some of the charge is in a band at a charge of 0, so that state is left out.", "These further numbers aren't settled. A state at a charge of 0 isn't counted, since some of the charge is in a band. If it is counted, then by HSE06's own states, at +1 and 0, (+1/0) lies 0.13 eV inside the conduction band. The energy of so spread an electron depends on the cell. At its one k-point, the perfect crystal's lowest empty level lies 0.69 eV above the conduction-band bottom, and the electron gains up to 0.15 eV by exchange with itself.", "A shallow level's depth isn't the hybrid's own, since the model takes its mass and permittivity from the study in r²SCAN. HSE06 often makes so wide a gap too narrow, by a few tenths of an eV or, in the widest, by over 2 eV, so levels may lie further from one edge or both than is given, and one just inside the true gap may be missed.", "The remaining notes are on the crystal's structure and ground state.", "Another structure of this formula, one from the Materials Project in space group Pm-3m, lies 60 meV per atom below the crystal."]}, "run_times": {"this_property": ["Our DFT code, r²SCAN single point (8 atoms, 96 k-points): 5 s on 4 vCPUs (AMD EPYC).", "Our DFT code, HSE06 single point (8 atoms, 48 k-points): 14 s on 16 vCPUs (AMD EPYC).", "Our DFT code, r²SCAN single point with band energies (8 atoms, 225 k-points, bands at 4 k-points): 7 s on 4 vCPUs (AMD EPYC).", "Our DFT code, r²SCAN DFPT Γ-point phonons, permittivity and Born charges with their ground state (8 atoms, 96 k-points, further k-points of its own for the field's response): 18 s on 16 vCPUs (Intel Xeon).", "pydefect, finite-size charge corrections, 10 runs: 2 to 3 s each on 4 vCPUs, summing to 22 s.", "Its runs, timed or not, include those on the perfect crystal, and the semilocal search for the defect's structures."]}}